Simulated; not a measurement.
{"material": "amorphous Al₅₆Nb₄₄ oxide", "nominal_atomic_percent": {"Al": 19.05, "Nb": 14.97, "O": 65.99}, "how_its_cells_were_made": "The learned potential PET-MAD-S 1.6 cooled 6 melts of about 100 atoms (starting temperature 3100 to 4000 K) at 67 to 87 K/ps, with its pressure corrected to DFT's, to 45% of their starting temperature, and then to 300 K in a few ps. VASP, in r²SCAN+rVV10 without spin, then relaxed each glass's atoms and volume at 0 K. Springs kept the hot anions from pairing. So fast a quench leaves more disorder than a real glass has, and the composition may really crystallise or unmix.", "cell": "Number 5 of 6. One cell's values scatter about the glass's.", "atoms_in_the_cell": {"Al": 19, "Nb": 15, "O": 66}, "structure": {"method": "A learned potential's quench, last relaxed in r²SCAN+rVV10 by our DFT code.", "cubic_cell_side_angstrom": 10.639, "positions_angstrom": {"Al": [[10.49, 1.05, 8.38], [5.27, 5.37, 4.15], [4.0, 3.23, 9.35], [1.6, 10.42, 10.55], [7.19, 6.5, 1.39], [8.4, 6.14, 9.71], [4.13, 8.61, 7.65], [10.5, 2.74, 6.29], [3.61, 10.23, 2.22], [4.54, 0.19, 9.91], [7.14, 8.75, 9.72], [7.56, 2.26, 7.79], [9.33, 0.12, 1.83], [9.19, 8.77, 7.72], [9.92, 9.13, 10.27], [2.64, 0.8, 7.61], [9.82, 2.3, 3.28], [6.72, 9.7, 1.43], [5.89, 8.48, 3.63]], "Nb": [[5.93, 5.53, 7.29], [3.02, 6.92, 2.88], [1.46, 0.46, 4.85], [5.29, 3.83, 1.69], [8.62, 3.27, 0.21], [1.24, 7.42, 5.98], [6.42, 1.63, 3.33], [9.35, 9.13, 4.38], [6.78, 10.07, 6.37], [2.32, 7.15, 10.02], [7.77, 4.11, 5.09], [3.03, 4.12, 6.58], [1.82, 3.85, 3.42], [9.9, 5.93, 2.98], [0.76, 4.04, 9.22]], "O": [[2.31, 3.51, 9.97], [6.03, 3.62, 4.02], [6.9, 3.5, 6.73], [4.77, 2.05, 2.48], [6.99, 7.15, 10.37], [7.72, 4.97, 0.42], [0.95, 3.7, 7.39], [4.41, 4.56, 8.14], [4.85, 1.85, 9.87], [5.22, 7.14, 7.52], [8.28, 5.3, 3.56], [10.06, 7.3, 4.36], [1.53, 0.67, 9.05], [6.72, 8.06, 2.14], [3.29, 8.5, 2.01], [7.53, 0.42, 2.26], [2.82, 3.13, 5.04], [1.15, 8.65, 10.21], [9.41, 2.0, 1.52], [6.64, 0.81, 7.58], [7.63, 2.62, 9.51], [0.82, 1.21, 6.78], [4.76, 7.14, 3.91], [3.69, 4.88, 3.13], [5.29, 10.03, 2.78], [5.97, 5.52, 2.32], [1.48, 5.9, 8.92], [4.69, 4.29, 0.09], [2.64, 6.29, 0.96], [1.3, 5.78, 3.01], [3.83, 7.89, 9.37], [3.29, 2.48, 7.67], [10.41, 3.98, 2.85], [9.24, 1.99, 7.34], [0.57, 9.45, 5.18], [3.22, 0.01, 0.54], [5.83, 9.76, 10.5], [9.18, 6.69, 1.5], [6.36, 0.8, 4.94], [7.52, 5.6, 8.25], [3.86, 10.28, 8.36], [9.84, 10.09, 8.73], [5.16, 9.23, 6.26], [8.82, 9.86, 6.22], [9.27, 7.71, 9.34], [2.5, 8.16, 7.06], [4.44, 5.06, 5.75], [6.97, 2.94, 1.55], [1.79, 5.59, 5.97], [7.37, 8.88, 7.99], [6.69, 5.76, 5.41], [0.04, 10.42, 0.73], [2.9, 0.22, 5.92], [9.98, 0.48, 3.58], [2.12, 2.84, 2.09], [8.26, 9.59, 0.28], [10.3, 2.46, 9.65], [2.17, 7.75, 4.27], [9.22, 9.08, 2.59], [7.32, 8.89, 4.6], [9.79, 4.85, 10.02], [2.36, 0.24, 3.26], [8.21, 2.49, 4.02], [9.51, 4.1, 5.7], [0.55, 2.4, 4.55], [10.31, 7.65, 6.92]]}}, "density": {"method": "The volume that VASP's r²SCAN+rVV10 gave after the learned potential's quench.", "known_error": "It was 4% from the measured density (root mean square) in 45 oxide glasses and dense films.", "g_per_cm3": 4.08}, "thermal_conductivity": {"method": "Calculated by the harmonic theory of Allen and Feldman, in r²SCAN+rVV10 without spin, by our plane-wave PAW DFT code. That relaxed the cell's atoms again at its volume, to 0.003 eV/Å, and found its force constants by perturbation theory, at 500 eV and Γ. They were interpolated to 4×4×4 wavevectors, with the long-ranged forces of the Born charges. A mode's diffusivity sums its couplings to the others by the heat flux, and we gave that sum's delta function a Gaussian's standard deviation of 1.3 meV, which is four spacings of the lower half of the modes. The modes have Bose–Einstein statistics, and the structure is frozen at every temperature. Anharmonicity, the long free paths of sound waves, any electrons' heat and a film's interfaces are left out.", "known_error": "It usually reads low, and it failed its check on films. For about 55 bulk oxide glasses at room temperature, it gave a median 0.8 of the measured value, and 0.65 to 1.1 for eight in ten. About a quarter of those were measured as diffusivities, which we multiplied by our own heat capacities. For 19 oxide and nitride films the median was 0.8 too, but that range was 0.5 to 1.6, and it predicted the changes between one laboratory's films no better than assuming none. In–Zn and In–Ga–Zn oxides read 0.45 to 0.75, and no oxide of Hf or Zr could be checked. Other temperatures are nearly unchecked, and the cold values can be much lower still, as Si₃N₄'s was at 100 K.", "at_300_k_w_per_m_k": 0.995, "along_x_y_and_z_at_300_k_w_per_m_k": [0.973, 1.02, 0.995], "by_temperature_w_per_m_k": {"100 K": 0.433, "150 K": 0.638, "200 K": 0.792, "250 K": 0.908, "300 K": 0.995, "400 K": 1.11, "500 K": 1.17, "600 K": 1.21}}, "dielectric_response": {"method": "Perturbation theory in r²SCAN+rVV10 by our DFT code, on a shifted 2×2×2 mesh, with the ions' part from the harmonic modes at Γ. One soft mode can dominate that part in a cell.", "known_error": "These weren't themselves checked against measurements. In 356 oxide cells both constants were a median 2% above those of a method in VASP, whose static constant erred by about 25% against measured oxides. That one was 1.6 to 1.8 times too high for five of nine films with much La or Zr, and only 0.4 to 0.6 of the four highest measured constants, those of Nb₂O₅, SrTa₂O₆, LaLuO₃ and a bismuth borate.", "electronic_dielectric_constant": 3.76, "static_dielectric_constant": 12.6, "mean_born_charges_e": {"Al": 3.19, "Nb": 5.2, "O": -2.1}}, "run_times": ["r²SCAN+rVV10 relaxation, perturbation theory with a field and Allen–Feldman sums in our DFT code (100 atoms): 502 s on 16 vCPUs (AMD EPYC)."]}